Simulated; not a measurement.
{"material": "amorphous Ga₆₁Si₂₄In₈Zn₇ oxide", "nominal_atomic_percent": {"Ga": 23.6, "In": 3.09, "O": 61.32, "Si": 9.28, "Zn": 2.71}, "how_its_cells_were_made": "The learned potential PET-MAD-S 1.6 cooled 6 melts of about 97 atoms (starting temperature 3300 to 4100 K) at 72 to 91 K/ps, with its pressure corrected to DFT's, to 45% of their starting temperature, and then to 300 K in a few ps. VASP, in r²SCAN+rVV10 without spin, then relaxed each glass's atoms and volume at 0 K. Springs kept the hot anions from pairing. So fast a quench leaves more disorder than a real glass has, and the composition may really crystallise or unmix.", "cell": "Number 6 of 6. One cell's values scatter about the glass's.", "atoms_in_the_cell": {"Ga": 23, "In": 3, "O": 59, "Si": 9, "Zn": 2}, "structure": {"method": "A learned potential's quench, last relaxed in r²SCAN+rVV10 by our DFT code.", "cubic_cell_side_angstrom": 10.606, "positions_angstrom": {"Ga": [[8.5, 3.77, 7.62], [5.28, 2.57, 10.52], [2.48, 7.65, 0.67], [8.17, 5.02, 4.52], [3.84, 5.91, 2.82], [5.78, 0.85, 2.73], [7.67, 8.23, 5.42], [5.99, 5.17, 9.54], [0.36, 5.09, 5.86], [2.42, 0.44, 0.02], [0.11, 0.88, 8.45], [4.54, 8.86, 4.19], [10.31, 2.07, 5.95], [5.1, 9.54, 7.14], [5.44, 3.59, 3.27], [9.12, 1.17, 2.87], [8.26, 9.33, 8.26], [7.22, 1.94, 5.08], [2.55, 3.43, 4.9], [4.07, 1.09, 5.51], [6.29, 1.49, 8.13], [6.31, 6.29, 6.98], [0.31, 9.69, 1.82]], "In": [[7.64, 8.91, 2.49], [8.0, 0.61, 10.59], [2.99, 3.0, 8.41]], "O": [[2.76, 7.05, 9.62], [2.28, 1.67, 1.37], [8.28, 5.47, 2.73], [10.43, 6.25, 7.1], [7.6, 6.39, 5.6], [8.71, 2.08, 1.35], [0.22, 6.49, 9.68], [0.42, 8.62, 7.88], [4.24, 8.08, 1.22], [7.04, 4.93, 8.04], [6.34, 8.61, 4.13], [3.75, 4.21, 3.62], [7.01, 2.31, 9.77], [7.03, 3.6, 4.18], [4.15, 0.05, 0.19], [1.75, 1.24, 9.13], [2.3, 5.32, 5.51], [5.61, 0.59, 6.62], [9.51, 10.44, 9.32], [3.87, 9.79, 5.6], [4.42, 10.1, 2.77], [9.41, 4.28, 9.19], [1.0, 3.3, 5.95], [8.93, 9.36, 6.44], [1.14, 3.31, 3.24], [7.26, 2.48, 6.87], [4.54, 4.17, 10.01], [3.25, 7.27, 6.99], [3.73, 7.16, 4.28], [6.91, 10.39, 8.84], [6.35, 10.12, 1.21], [8.95, 8.17, 3.99], [5.62, 5.44, 2.47], [5.48, 2.4, 1.76], [7.42, 0.5, 3.5], [9.71, 2.2, 7.67], [4.14, 9.07, 8.57], [5.22, 6.63, 8.65], [4.94, 5.55, 5.99], [4.59, 1.79, 8.95], [1.52, 4.25, 8.95], [8.7, 7.63, 8.65], [0.04, 6.01, 4.15], [0.58, 8.5, 5.21], [6.45, 8.28, 6.88], [0.43, 0.67, 2.88], [0.48, 0.28, 6.59], [9.13, 10.08, 1.6], [0.03, 4.47, 0.71], [1.62, 9.4, 0.57], [5.35, 1.81, 4.32], [2.65, 1.56, 4.14], [9.12, 1.72, 4.66], [0.55, 8.08, 2.6], [7.14, 4.96, 0.4], [2.36, 6.18, 1.82], [7.07, 7.4, 1.3], [9.21, 4.21, 5.86], [3.52, 2.64, 6.39]], "Si": [[0.01, 9.33, 6.47], [4.77, 9.59, 1.18], [7.06, 5.88, 1.75], [10.25, 7.22, 8.35], [0.26, 4.84, 9.74], [10.5, 7.64, 4.0], [3.55, 6.3, 5.76], [1.67, 1.82, 2.84], [3.81, 7.5, 8.53]], "Zn": [[0.82, 5.01, 2.35], [8.75, 3.76, 0.43]]}}, "density": {"method": "The volume that VASP's r²SCAN+rVV10 gave after the learned potential's quench.", "known_error": "It was 4% from the measured density (root mean square) in 45 oxide glasses and dense films.", "g_per_cm3": 4.56}, "thermal_conductivity": {"method": "Calculated by the harmonic theory of Allen and Feldman, in r²SCAN+rVV10 without spin, by our plane-wave PAW DFT code. That relaxed the cell's atoms again at its volume, to 0.003 eV/Å, and found its force constants by perturbation theory, at 500 eV and Γ. They were interpolated to 4×4×4 wavevectors, with the long-ranged forces of the Born charges. A mode's diffusivity sums its couplings to the others by the heat flux, and we gave that sum's delta function a Gaussian's standard deviation of 1.3 meV, which is four spacings of the lower half of the modes. The modes have Bose–Einstein statistics, and the structure is frozen at every temperature. Anharmonicity, the long free paths of sound waves, any electrons' heat and a film's interfaces are left out.", "known_error": "It usually reads low, and it failed its check on films. For about 55 bulk oxide glasses at room temperature, it gave a median 0.8 of the measured value, and 0.65 to 1.1 for eight in ten. About a quarter of those were measured as diffusivities, which we multiplied by our own heat capacities. For 19 oxide and nitride films the median was 0.8 too, but that range was 0.5 to 1.6, and it predicted the changes between one laboratory's films no better than assuming none. In–Zn and In–Ga–Zn oxides read 0.45 to 0.75, and no oxide of Hf or Zr could be checked. Other temperatures are nearly unchecked, and the cold values can be much lower still, as Si₃N₄'s was at 100 K.", "at_300_k_w_per_m_k": 0.731, "along_x_y_and_z_at_300_k_w_per_m_k": [0.7, 0.741, 0.751], "by_temperature_w_per_m_k": {"100 K": 0.417, "150 K": 0.548, "200 K": 0.633, "250 K": 0.69, "300 K": 0.731, "400 K": 0.782, "500 K": 0.811, "600 K": 0.829}}, "dielectric_response": {"method": "Perturbation theory in r²SCAN+rVV10 by our DFT code, on a shifted 2×2×2 mesh, with the ions' part from the harmonic modes at Γ. One soft mode can dominate that part in a cell.", "known_error": "These weren't themselves checked against measurements. In 356 oxide cells both constants were a median 2% above those of a method in VASP, whose static constant erred by about 25% against measured oxides. That one was 1.6 to 1.8 times too high for five of nine films with much La or Zr, and only 0.4 to 0.6 of the four highest measured constants, those of Nb₂O₅, SrTa₂O₆, LaLuO₃ and a bismuth borate.", "electronic_dielectric_constant": 3.18, "static_dielectric_constant": 10.4, "mean_born_charges_e": {"Ga": 2.89, "In": 3.17, "O": -1.86, "Si": 3.22, "Zn": 2.26}}, "run_times": ["r²SCAN+rVV10 relaxation, perturbation theory with a field and Allen–Feldman sums in our DFT code (96 atoms): 495 s on 16 vCPUs (AMD EPYC)."]}